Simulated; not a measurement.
{"formula": "Sc8Ru2Pd", "space_group": "Imm2", "property": "optical response and colour of a metal", "method": {"name": "r²SCAN", "program": "dft", "known_error": "In our tests on 21 metals, its reflectance near 633 nm missed the measured one by 4 percentage points in the median, but by 19 to 28 in copper, TiN and AuAl₂, and in an earlier test by 38 in VN."}, "notes": ["The spectrum is that of independent particles, without local fields or spin–orbit coupling. The free electrons' damping isn't calculated, but taken as 0.1 eV. The transitions between bands are smeared by 0.1 eV, and their lifetimes, which would smooth peaks and dips, are left out.", "A reflectance is a flat surface's at normal incidence, and the colour is that of its mirror reflection in daylight. They and ε are means over polarisations. The film is free-standing and has that mean ε, and the sunlight is AM1.5G. The sphere is far smaller than the wavelength, and a value for a range is a mean over photon energy.", "The lowest plasmon is taken as the first energy at which ε₁ rises through zero with an ε₂ under 2, or under 5 if that zero is sharp. The strongest peak of energy loss can lie far higher. Over 8 eV ε₁ often grazes zero, so the plasmon can be many eV wide, and another zero could have counted. Its energy hasn't been tested against measurement."], "values": {"unscreened_plasma_energy_of_free_electrons_eV": 1.87, "least_unscreened_plasma_energy_over_polarisations_eV": 1.29, "polarisation_of_plasmon_and_onset": "along a", "lowest_plasmon_eV": 12.26, "interband_onset_eV": null, "reflectance_percent": {"450 nm": 48, "550 nm": 49, "633 nm": 50, "650 nm": 51}, "permittivity_at_633_nm": {"ε1": 4.0, "ε2": 19}, "interband_ε2": {"0.5 eV": 48, "0.75 eV": 24, "1 eV": 17, "1.25 eV": 24, "1.5 eV": 26, "2 eV": 19, "3 eV": 16, "5 eV": 7.6}, "colour_CIELAB": {"L*": 76, "a*": 0, "b*": 1, "C*": 1}, "sunlight_absorbed_by_an_opaque_piece_percent": 48, "daylight_through_a_10_nm_film_percent": 24, "width_of_hyperbolic_range_eV": 0.0, "absorption_of_a_small_sphere_in_water_um2_per_um3": {"400 to 700 nm": 14, "700 to 1350 nm": 4.6}, "mean_interband_ε2_from_800_to_2500_nm": 25}, "structure": {"cell": {"a": 4.803, "b": 14.577, "c": 6.397}, "sites": [["Sc", "2a", 0, 0, 0], ["Sc", "2b", 0, 0.5, 0.2024], ["Sc", "4d", 0, 0.1587, 0.6225], ["Sc", "4d", 0, 0.2099, 0.0899], ["Sc", "4d", 0, 0.3893, 0.7703], ["Ru", "4d", 0, 0.3296, 0.393], ["Pd", "2a", 0, 0, 0.4078]], "relaxed_in": "r²SCAN", "starting_structure": "a calculated one from the Alexandria database"}, "ground_state": {"method": "r²SCAN", "program": "dft", "energy_above_hull_meV_per_atom": 30, "magnetic_order": "none"}, "notes_on_the_results": {"notes": ["The free electrons' plasma energy is 1.87 eV (2.6 along a, 1.4 along b and 1.3 along c). The plasmon is given for light polarised along a, where the crystal conducts best. That polarisation's ε₁ first rises through zero at 0.89 eV, but with an ε₂ of 15 that is too damped to count as a plasmon. The lowest zero that is sharp, or has little loss, is the plasmon at 12.26 eV.", "Up to 8 eV, the mean ε₂ of the transitions between bands has a local peak of 27 at 1.5 eV. For light polarised along a, the ε₂ of the transitions between bands is already over 1 at 0.3 eV, the lowest energy that is looked at, so no onset is given. A clear window, in which it stays under 1 just above the plasmon, is looked for only where the plasmon lies under 5 eV.", "At 633 nm, depending on the polarisation, it reflects 49% along a, 51% along b and 50% along c, a contrast of 2 points.", "The absorption of a small sphere of it in water has no strong, clear peak between 0.5 and 5 eV, but rises to 70 μm² per μm³ by 5 eV. The sphere's plasmon needs ε₁ near −3.5 and a small ε₂.", "From 2.91 eV to 3.55 eV, ε₁ is negative for one polarisation and positive for another, and that is the widest of several such stretches. But to count as hyperbolic it has to be larger in size than ε₂ in both, and no such range is 0.05 eV wide. Within that stretch it comes nearest at 3.36 eV, where ε is 1.1 + 13i along a, −1.2 + 13i along b and −0.94 + 16i along c."]}, "run_times": {"this_property": ["r²SCAN single point with independent-particle optics (11 atoms, 243 k-points, 191 bands, k·p interpolation between the k-points): 2.8 min on 4 vCPUs (AMD EPYC)."]}}